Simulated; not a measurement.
{"formula": "W5Mo", "space_group": "C2/m", "property": "orbital make-up of the electronic states", "method": {"name": "r²SCAN, with Löwdin's projections of the states", "program": "our DFT code", "known_error": "In our tests on 61 crystals, our DFT code and VASP agreed within 0.05 eV on a centre and 1 point on a share nine times in ten, but another choice of orbitals often changes a share by 10 to 60% of itself, and typically moves a centre by 0.1 eV, or by 0.3 for an early metal's d and 0.7 for a metal's p."}, "notes": ["Our DFT code projects the states on free atoms' orbitals, made orthogonal by Löwdin's method, and our own script averages over energy, so counts and shares are approximate.", "A shell's centre is the mean energy of the middle 80% of its filled states, over all its element's atoms, and its marks are the means around their 10% and 90% points. Its count includes its share of the bonds, so a formally empty shell has one too.", "Energies are from the Fermi level, and states are counted down to −17 eV. A shell may have gaps between its marks, so its centre is a mean and needn't be a level. Weight in a distant band can pull a mark far out, and the centre too.", "Densities of states are of both spins, and are converged to about 5%, except beside narrow peaks and in dips. Those at the Fermi level are averaged over about 0.1 eV, so beside a steep edge they take in its tail.", "The rest of the states lies in shells that aren't named, such as most elements' outer s, or in no orbital, as between the atoms. Most metals' empty p shells aren't projected on, so their neighbours' counts and shares take in part of that weight.", "These states are calculated without spin–orbit coupling, which would split W 5d."], "values": {"filled_shells": {"W 5d": {"electrons_per_atom": 4.9, "centre_eV": -3.23, "lower_mark_eV": -5.4, "upper_mark_eV": -1.3}, "Mo 4d": {"electrons_per_atom": 5.2, "centre_eV": -3.14, "lower_mark_eV": -5.4, "upper_mark_eV": -1.3}}, "states_at_the_fermi_level_per_eV_per_atom": 0.39, "mean_states_per_eV_per_atom_in_ranges_from_the_fermi_level": {"−1.5 to 0 eV": 0.45, "−0.3 to 0 eV": 0.38, "0 to 0.3 eV": 0.48, "0 to 1.5 eV": 0.7}, "shares_at_the_fermi_level_percent": {"W 5d": 69, "Mo 4d": 16, "the rest": 14}, "states_at_the_fermi_level_per_eV_per_atom_of_its_element": {"W 5d": 0.32, "Mo 4d": 0.38}}, "structure": {"cell": {"a": 10.012, "b": 3.165, "c": 6.332, "beta": 108.42}, "sites": [["W", "2a", 0, 0, 0], ["W", "4i", 0.3332, 0, 0.1669], ["W", "4i", 0.3336, 0, 0.6665], ["Mo", "2c", 0, 0, 0.5]], "relaxed_in": "r²SCAN", "starting_structure": "a calculated one from the Alexandria database"}, "ground_state": {"method": "r²SCAN", "program": "our DFT code", "energy_above_hull_meV_per_atom": 8, "magnetic_order": "none"}, "notes_on_the_results": {"notes": ["Within 1.5 eV of the Fermi level the density of states, per eV and atom and averaged over about 0.1 eV, is highest (0.95) at the lower end of that range. Within 1.5 eV of the Fermi level it is lowest (0.35) at −0.70 eV."]}, "run_times": {"this_property": ["Our DFT code, r²SCAN single point with density of states (6 atoms, 864 k-points, 5,324-point k-mesh for the density of states): 33 s on 16 vCPUs (Intel Xeon)."]}}